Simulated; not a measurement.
{"formula": "C6H8FeKN3O10", "space_group": "P2/c", "property": "magnetocrystalline anisotropy and orbital moments", "method": {"name": "r²SCAN with spin–orbit coupling, by second variation with a local stand-in for r²SCAN's exchange–correlation kernel in the spins' response", "program": "dft", "known_error": "On insulators with first-row d³ or high-spin d⁵ ions in our tests, it missed the measured anisotropy by up to 0.35 meV per magnetic atom."}, "notes": ["Orbital moments are means over a site's atoms, within atomic spheres, in second variation, and positive where parallel to the atom's spin.", "None of the insulators with first-row d³ or high-spin d⁵ ions that we set against measurement had a measured anisotropy over 0.3 meV per magnetic atom. Where the calculated one was larger, PBE and r²SCAN have differed by as much as a factor of two or three.", "The finest k-mesh has 96 points, with 608 empty bands and a smearing of 0.05 eV.", "The anisotropy is for 0 K, and includes the dipolar energy. We haven't tested the orbital moments against measurements.", "An element's sites are numbered as they come in the structure.", "The remaining notes are on the crystal's structure and ground state.", "In our tests on oxides, the gap in r²SCAN with a U missed measured ones by 0.5 eV on average, and was about as often too wide as too narrow.", "r²SCAN+U+rVV10 can choose the wrong magnetic order, or give one to a crystal that really has none."], "structure": {"cell": {"a": 6.964, "b": 8.782, "c": 10.101, "beta": 106.57}, "sites": [["K", "2e", 0, 0.06, 0.25], ["Fe", "2f", 0.5, 0.929, 0.25], ["C", "2f", 0.5, 0.2176, 0.25], ["C", "2f", 0.5, 0.3892, 0.25], ["C", "4g", 0.2844, 0.2952, 0.8973], ["C", "4g", 0.3972, 0.39, 0.8189], ["O", "4g", 0.1123, 0.288, 0.4363], ["O", "4g", 0.1982, 0.3631, 0.971], ["O", "4g", 0.2459, 0.0461, 0.5782], ["O", "4g", 0.2941, 0.1526, 0.8776], ["O", "4g", 0.4007, 0.149, 0.3178], ["N", "2f", 0.5, 0.6905, 0.25], ["N", "4g", 0.3911, 0.4598, 0.3212], ["H", "4g", 0.007, 0.3359, 0.468], ["H", "4g", 0.1963, 0.3646, 0.4107], ["H", "4g", 0.2053, 0.1426, 0.525], ["H", "4g", 0.2686, 0.03, 0.013]], "relaxed_in": "r²SCAN+U+rVV10 (U = 2.5 eV on Fe)", "starting_structure": "a measured one from the Crystallography Open Database"}, "values": {"anisotropy_constant_MJ_per_m3": 0.3, "anisotropy_energy_meV_per_magnetic_atom": 0.56, "easy_axis": "[1 0 −0.69]", "hard_axis": "b", "direction_is_clear_of_the_known_error": true, "orbital_moments_μB": {"spins along [1 0 −0.69]": {"Fe": 0.04}, "spins along [1 0 0.69]": {"Fe": 0.03}}}, "ground_state": {"method": "r²SCAN+U+rVV10", "program": "dft", "energy_above_hull_meV_per_atom": 115, "magnetic_order": "antiferromagnetic"}, "notes_on_the_results": {"notes": ["In the calculated order, spins are parallel out to 5.20 Å, and opposed in all of the Fe–Fe pairs at 6.96 Å and in all at 7.45 Å. The real crystal's pattern can be another.", "Spin–orbit coupling is added to the collinear state by second variation. In r²SCAN the spin moments within atomic spheres are Fe ±3.65, C2 ±0.04, O4 ±0.04, O5 ±0.05 μB. This calculation leaves out the U, so its moments and gap differ from the ground state's. Without spin–orbit coupling, and on a rough k-mesh, the gap is about 0.7 eV.", "The easiest direction is [1 0 −0.69]. Spins along [1 0 0.69] cost 0.56 meV per magnetic atom more, and along b, the hardest, 0.72. The barrier between the first two is K = 0.302 MJ/m³.", "In meV per magnetic atom, the energy along [1 0 0.69] less that along [1 0 −0.69] is made of +0.55 from spin–orbit coupling in second variation and +0.01 from the dipolar fields of every atom's moment, an anion's too (without a sample's shape). Half the change in each element's spin–orbit energy is K +0.00, Fe +0.54, C +0.00, O +0.00, N +0.01, H +0.00. That splits what two elements cause together equally between them, and would add up to the first part if second order were exact."]}, "run_times": {"this_property": ["r²SCAN single point with force-theorem magnetic anisotropy, 3 runs (116 atoms, 12 k-points, spin-polarised): from 7.5 min to 38 min (96-point k-mesh for the non-self-consistent bands) on 16 vCPUs (AMD EPYC), summing to 55 min.", "pymatgen, Ewald sums of magnetic dipoles: 1 s on 4 vCPUs (AMD EPYC).", "Together these used 15 vCPU-hours."]}}